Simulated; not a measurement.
{"formula": "Ta3SiN", "space_group": "Cmcm", "property": "electric field gradients and quadrupole couplings", "method": {"name": "r²SCAN", "program": "dft", "known_error": "In our tests on 74 crystals, 83 quadrupole couplings of various elements lay typically 10% from the measured ones, and within 25% four times in five, though small ones can be far off."}, "notes": ["The gradients are for atoms at rest. Vzz is the tensor's principal value of largest size. A coupling is the size of eQVzz/h, for the isotope's tabulated quadrupole moment Q (Stone, IAEA, INDC(NDS)-0833, 2021). A site's number counts its element's sites in the structure's order.", "Spin–orbit coupling is left out, which can move the gradients at and beside Ta. In our tests it moved some heavy elements' by next to nothing, and Bi's in Bi₂Se₃ by over half."], "caution": "Some of these results are doubtful; see the notes after them.", "values": {"sites": {"Ta1": {"Vzz_1e21_V_per_m2": 23.5, "asymmetry": 0.96, "isotope": "181Ta", "quadrupole_coupling_size_MHz": 1803, "highest_NQR_line_MHz": 348}, "Ta2": {"Vzz_1e21_V_per_m2": -10.3, "asymmetry": 0.55, "isotope": "181Ta", "quadrupole_coupling_size_MHz": 790, "highest_NQR_line_MHz": 164}, "Si": {"Vzz_1e21_V_per_m2": 1.2, "asymmetry": 0.01}, "N": {"Vzz_1e21_V_per_m2": -1.92, "asymmetry": 0.76, "Vzz_axis": "towards a neighbouring Ta", "isotope": "14N", "quadrupole_coupling_size_MHz": 0.95, "highest_NQR_line_MHz": 0.894}}}, "structure": {"cell": {"a": 3.314, "b": 10.337, "c": 8.103}, "sites": [["Ta", "4c", 0, 0.0583, 0.25], ["Ta", "8f", 0, 0.3612, 0.051], ["Si", "4c", 0, 0.7467, 0.25], ["N", "4a", 0, 0, 0]], "relaxed_in": "r²SCAN", "starting_structure": "a calculated one from the Alexandria database"}, "ground_state": {"method": "r²SCAN", "program": "dft", "energy_above_hull_meV_per_atom": 84, "magnetic_order": "none"}, "notes_on_the_results": {"notes": ["By Löwdin's projections, N's p orbital along the axis of Vzz holds 1.42 electrons, and the two across it 1.37 each on average. These counts move charge from anions to cations, so they compare only between sites with like neighbours, and to about 0.03 electron. In our tests an imbalance of under 0.2 electron followed the gradient poorly.", "At Ta1, Ta2 and Si, a coarser mesh of k-points may change the gradient by up to a quarter, or by 0.04 × 10²¹ V/m² where it is small.", "Where the asymmetry is near 1, Vzz's sign and axis say little."]}, "run_times": {"this_property": ["r²SCAN single point with electric field gradients, 2 runs (10 atoms): 10 s (1,280 k-points) and 17 s (3,024 k-points) on 16 vCPUs (AMD EPYC).", "r²SCAN single point (10 atoms, 600 k-points): 26 s on 4 vCPUs (AMD EPYC).", "Together these used 8.9 vCPU-minutes."]}}